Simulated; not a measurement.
{"formula": "V5Se4S4", "space_group": "C2/m", "property": "band gap and magnetic moments under pressure", "method": {"name": "r²SCAN, from cells of slightly less and more volume with the shape and atoms relaxed, at 0 K", "program": "dft", "known_error": "In our tests of r²SCAN on nine mostly stiff crystals without moments, the gap's dE/d ln V was on average 1.0 eV from the measured one and its dE/dP 7 meV per GPa, though a soft crystal's error per GPa can be many times that, and those tests say nothing of a magnet's slopes."}, "notes": ["The remaining notes are on the crystal's structure and ground state.", "r²SCAN can choose the wrong magnetic order, or give one to a crystal that really has none."], "caution": "Some of these results are doubtful; see the notes after them.", "structure": {"cell": {"a": 11.494, "b": 7.071, "c": 8.253, "beta": 133.52}, "sites": [["V", "2a", 0, 0, 0], ["V", "4h", 0, 0.2145, 0.5], ["V", "4i", 0.2441, 0, 0.9592], ["Se", "4i", 0.2235, 0, 0.6484], ["Se", "4i", 0.3058, 0, 0.3269], ["S", "8j", 0.0528, 0.2401, 0.8405]], "relaxed_in": "r²SCAN", "starting_structure": "a calculated one, made by putting other elements into a structure from the Materials Project or the Crystallography Open Database and relaxing it with the learned potential PET-OMat"}, "values": {"gap_slope_with_pressure_meV_per_GPa": -2.7, "gap_slope_with_log_volume_eV": 0.19, "least_direct_gap_slope_with_log_volume_eV": 0.01, "log_moment_slope_with_log_volume": 0.35, "hydrostatic_bulk_modulus_GPa": 69.5}, "ground_state": {"method": "r²SCAN", "program": "dft", "energy_above_hull_meV_per_atom": 8, "band_gap_eV": 0.23, "magnetic_order": "ferromagnetic"}, "notes_on_the_results": {"notes": ["With 1% less and more volume (steps of 0.01 in ln V), and the shape and atoms relaxed, in the same magnetic order, the pressure changes by +0.71 and −0.68 GPa, which is a bulk modulus of 69.5 GPa. Each 1% of volume changes a by 0.45%, b by 0.29% and c by 0.31%, and the angles too.", "The r²SCAN gap changes by −2 meV when squeezed and by +2 meV when stretched, so dE/d ln V is 0.19 eV and dE/dP is −2.7 meV per GPa.", "The least direct gap changes by 0 meV when squeezed and by 0 meV when stretched, so its dE/d ln V is 0.01 eV and its dE/dP is −0.1 meV per GPa.", "The integral of the spin density's size, which is 0.88 μB per atom, changes by −0.35% when squeezed and by +0.35% when stretched, so d ln m/d ln V is 0.35. The net moment doesn't change.", "A slope of under 1 eV in the volume is within the method's error, so even its sign is unsure.", "The remaining notes are on the crystal's structure and ground state.", "Calculated moments can open a gap as narrow as this crystal's in one that is really a metal, as r²SCAN's do in TaSe₂, though a real gap may also be wider."]}, "run_times": {"this_property": ["r²SCAN relaxation in a fixed cell, 7 runs (13 atoms, 180 k-points, spin-polarised): from 10 s (1 step) to 45 s (5 steps) on 16 vCPUs, summing to 3.4 min.", "r²SCAN single point with band energies, 3 runs (13 atoms, 180 k-points, spin-polarised): from 22 s (bands at 175 k-points) to 52 s (bands at 174 k-points) on 16 vCPUs (AMD EPYC), summing to 96 s.", "Together these used 81 vCPU-minutes."]}}